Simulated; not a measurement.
{"formula": "Ca2CuO3", "space_group": "Immm", "property": "vacancy", "of": {"defect": "Cu vacancy", "charge": 0}, "method": {"name": "r²SCAN supercell, relaxed in a fixed cell", "program": "dft", "known_error": "In 25 pure metals the vacancy's energy was 0.3 eV from the measured one on average and up to 1.1 eV off, and five vacancies other than O's in compounds with a gap were 0.2 to 1.1 eV too low; no alloy or metallic compound was checked, and of magnetic compounds only two oxides, whose O vacancies were 0.3 and 0.9 eV too high."}, "notes": ["It is in an antiferromagnetic supercell of 72 atoms that repeats every 10.0 Å.", "In the compound the chemical potential of Cu is at most its element's, and wherever it is lower, the vacancy costs less by as much.", "Only the neutral defect was calculated, though in a crystal with a gap a charged one may cost less.", "The remaining notes are on the crystal's structure and ground state.", "r²SCAN can choose the wrong magnetic order, or give one to a crystal that really has none."], "caution": "Some of these results are doubtful; see the notes after them.", "structure": {"cell": {"a": 3.248, "b": 3.774, "c": 12.142}, "sites": [["Ca", "4i", 0, 0, 0.3504], ["Cu", "2a", 0, 0, 0], ["O", "2d", 0.5, 0, 0.5], ["O", "4i", 0, 0, 0.1604]], "relaxed_in": "r²SCAN", "starting_structure": "a measured one from the Crystallography Open Database"}, "values": {"formation_energy_with_its_atom_put_in_its_element_eV": 1.76, "the_same_with_no_atom_moved_eV": 3.14, "element_as": "fcc Cu (space group Fm-3m)", "change_of_net_moment_muB": 1.0}, "ground_state": {"method": "r²SCAN", "program": "dft", "energy_above_hull_meV_per_atom": 0, "magnetic_order": "antiferromagnetic"}, "notes_on_the_results": {"notes": ["Relaxing moves the nearest atoms: 4 O by 0.09 to 0.20 Å outwards.", "The crystal's gap in r²SCAN is 1.14 eV, and the vacancy leaves 4.0 empty states in it, about 0.5 eV above the valence band.", "Many real oxides, nitrides and halides trap a hole on one or two anions beside a cation's vacancy, and a functional without exact exchange tends to spread it. So such a vacancy's empty levels may lie much deeper in the gap, and nothing here shows that it is a shallow acceptor.", "A learned potential (PET-OMat) gave DFT its first guess, and found no other low minimum by pushing the atoms around this vacancy. Two further starting structures for DFT had a new bond between two of the vacancy's anions. Those gave no clearly lower form.", "The remaining notes are on the crystal's structure and ground state.", "Without a U, the gap in r²SCAN of a compound with moments on an open d shell can be several times too narrow."]}, "run_times": {"this_property": ["The learned potential PET-OMat, relaxations of a supercell with a vacancy (71 atoms, 1 defect position): 34 s on 16 vCPUs (AMD EPYC).", "r²SCAN relaxation in a fixed cell, 4 runs (9 k-points, spin-polarised): from 41 s (71 atoms, 7 steps) to 2.6 min (71 atoms, 9 steps) on 16 vCPUs (AMD EPYC), summing to 6.0 min.", "r²SCAN single point, 3 runs (spin-polarised): from 18 s (12 atoms, 144 k-points) to 46 s (71 atoms, 24 k-points) on 16 vCPUs (AMD EPYC), summing to 84 s.", "r²SCAN single point (12 atoms, 54 k-points, spin-polarised): 20 s on 4 vCPUs (AMD EPYC).", "Together these used 2.1 vCPU-hours.", "Its runs, timed or not, include those on the perfect crystal, but not any shared ones behind its element's energy."]}}